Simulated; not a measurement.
{"series": "AlCpCl* → Al(Cp)* + Cl* (Cp is cyclopentadienyl, C5H5), on the clean faces of conductors", "what_changes": "the face", "about": "These values are gathered from the members' own records, and the series may have further members that aren't given here. A pair of members is compared in the methods that have both. The methods disagree on it if two put it in opposite orders, each by more than any stated margin, and it's otherwise too close to tell if one is within that margin. Signs are counted likewise. A percentage is null where the mean size is within the margin. Agreement between methods doesn't show that they're right.", "quantities": [{"quantity": "the reaction's energy, in eV", "methods_and_checks": ["Plane-wave PAW DFT. rev-vdW-DF2 made the structures and vibrations, from starts that learned potentials proposed, and r²SCAN+rVV10, optB88-vdW and RPBE are single points on those structures. optB88-vdW is close kin to rev-vdW-DF2, so their agreement shows little, and RPBE has no dispersion, so it binds large fragments too weakly. A star marks what is adsorbed. Each fragment is alone in its cell on a clean face, where a film that grows is crowded and rough. Energies are electronic, with no zero-point energy unless they say so. Against 9 binding energies of H, O and small molecules on Ru, Rh and Ir, derived from measurements, the mean absolute error was 0.33 eV (29% of the mean size) in rev-vdW-DF2, 0.49 (43%) in r²SCAN+rVV10, 0.33 (29%) in optB88-vdW and 0.29 (25%) in RPBE. In rev-vdW-DF2, all of them were too strong. RPBE's error is mostly that of NH₃ and two alkanes, which it binds too weakly or not at all. In rev-vdW-DF2, 7 differences between them of over 0.2 eV (0.61 on average) were 25% off, and 100% had the right sign. So rev-vdW-DF2 missed our pass mark (0.2 eV and 25%, with differences under 50% off and 85% right in sign). Trends between faces are barely tested. No measured case had a halogen, a precursor or a large ligand, or was on Mo or a compound. In all 26 whole reactions that were checked against tabulated enthalpies (of metal halides, carbonyls and RuO₄), all four methods put the way from the gaseous precursor to the film too far uphill, by a mean 1.6 to 1.9 eV a molecule (47% to 57% of the mean size). Their spread doesn't show this error, and how it's shared among the steps is unknown."], "members": [{"member": "Al₃Sc(111)", "rev-vdW-DF2": -0.07, "r²SCAN+rVV10": -0.18, "optB88-vdW": -0.01, "RPBE": -0.39}, {"member": "Al₃Ta(110)", "rev-vdW-DF2": 0.38, "r²SCAN+rVV10": 0.49, "optB88-vdW": 0.36, "RPBE": 0.33}, {"member": "Al₃Ti(110)", "rev-vdW-DF2": 0.28, "r²SCAN+rVV10": 0.2, "optB88-vdW": 0.29, "RPBE": 0.06}, {"member": "CoAl(110)", "note": "AlCpCl* has a ring that lies on the slab, and holds its Al by only one carbon, so it's well on the way to splitting.", "rev-vdW-DF2": 0.34, "r²SCAN+rVV10": 0.43, "optB88-vdW": 0.22, "RPBE": -0.14}, {"member": "D0₂₃-ZrAl₃(110)", "rev-vdW-DF2": -0.03, "r²SCAN+rVV10": -0.09, "optB88-vdW": 0.01, "RPBE": -0.23}, {"member": "IrAl(110)", "note": "AlCpCl* has a ring that lies on the slab, and holds its Al by only one carbon, so it's well on the way to splitting.", "rev-vdW-DF2": 0.79, "r²SCAN+rVV10": 0.93, "optB88-vdW": 0.62, "RPBE": 0.31}, {"member": "NiAl(100)", "note": "AlCpCl* has a ring that lies on the slab, and holds its Al by only one carbon, so it's well on the way to splitting. Al(Cp)* has a ring that lies on the slab, and holds its Al by only one carbon, so it's well on the way to splitting.", "rev-vdW-DF2": -0.12, "r²SCAN+rVV10": -0.11, "optB88-vdW": -0.11, "RPBE": -0.17}, {"member": "NiAl(110)", "rev-vdW-DF2": 0.04, "r²SCAN+rVV10": -0.13, "optB88-vdW": 0.13, "RPBE": -0.01}, {"member": "Ni₂Al₃(10-11)", "rev-vdW-DF2": -0.18, "r²SCAN+rVV10": -0.19, "optB88-vdW": -0.14, "RPBE": -0.77}, {"member": "RhAl(110)", "note": "AlCpCl* has a ring that lies on the slab, and holds its Al by only one carbon, so it's well on the way to splitting.", "rev-vdW-DF2": 0.19, "r²SCAN+rVV10": 0.19, "optB88-vdW": 0.06, "RPBE": -0.28}, {"member": "RuAl(100)", "rev-vdW-DF2": 0.33, "r²SCAN+rVV10": 0.55, "optB88-vdW": 0.32, "RPBE": -0.06}, {"member": "RuAl(110)", "note": "AlCpCl* has a ring that lies on the slab, and holds its Al by only one carbon, so it's well on the way to splitting. Al(Cp)* has a ring that lies on the slab, and holds its Al by only one carbon, so it's well on the way to splitting.", "rev-vdW-DF2": 0.4, "r²SCAN+rVV10": 0.45, "optB88-vdW": 0.44, "RPBE": 0.67}, {"member": "γ-TiAl(110)", "rev-vdW-DF2": 0.25, "r²SCAN+rVV10": 0.21, "optB88-vdW": 0.28, "RPBE": 0.09}, {"member": "η₂-CuAl(001)", "rev-vdW-DF2": 0.08, "r²SCAN+rVV10": 0.31, "optB88-vdW": 0.02, "RPBE": -0.1}, {"member": "θ-CuAl₂(001)", "rev-vdW-DF2": 0.16, "r²SCAN+rVV10": 0.19, "optB88-vdW": 0.15, "RPBE": -0.02}, {"member": "θ-CuAl₂(101)", "rev-vdW-DF2": -0.04, "r²SCAN+rVV10": -0.16, "optB88-vdW": 0.04, "RPBE": -0.2}], "agreement": {"margin": 0.05, "all methods but RPBE": {"on_each_member's_sign": {"agree": 11, "disagree": 1, "too_close_to_tell": 4}, "on_each_pair's_order": {"agree": 79, "disagree": 10, "too_close_to_tell": 31}}, "all methods": {"on_each_member's_sign": {"agree": 7, "disagree": 5, "too_close_to_tell": 4}, "on_each_pair's_order": {"agree": 69, "disagree": 19, "too_close_to_tell": 32}}, "r²SCAN+rVV10 against rev-vdW-DF2": {"on_each_member's_sign": {"agree": 13, "disagree": 0, "too_close_to_tell": 3}, "on_each_pair's_order": {"agree": 90, "disagree": 5, "too_close_to_tell": 25}, "mean_difference": 0.0181, "mean_absolute_difference_as_percent_of_the_mean_size": 39.9, "mean_absolute_difference_in_changes_between_members_as_percent_of_their_mean_size": 48.6}, "optB88-vdW against rev-vdW-DF2": {"on_each_member's_sign": {"agree": 11, "disagree": 0, "too_close_to_tell": 5}, "on_each_pair's_order": {"agree": 96, "disagree": 3, "too_close_to_tell": 21}, "mean_difference": -0.0075, "mean_absolute_difference_as_percent_of_the_mean_size": 25.0, "mean_absolute_difference_in_changes_between_members_as_percent_of_their_mean_size": 30.3}, "RPBE against rev-vdW-DF2": {"on_each_member's_sign": {"agree": 8, "disagree": 4, "too_close_to_tell": 4}, "on_each_pair's_order": {"agree": 88, "disagree": 11, "too_close_to_tell": 21}, "mean_difference": -0.232, "mean_absolute_difference_as_percent_of_the_mean_size": 115.5, "mean_absolute_difference_in_changes_between_members_as_percent_of_their_mean_size": 87.1}}}, {"quantity": "the barrier, as the rise from the reactants to the highest of them, the top and the products, in eV", "methods_and_checks": ["Plane-wave PAW DFT. rev-vdW-DF2 made the structures and vibrations, from starts that learned potentials proposed, and r²SCAN+rVV10, optB88-vdW and RPBE are single points on those structures. optB88-vdW is close kin to rev-vdW-DF2, so their agreement shows little, and RPBE has no dispersion, so it binds large fragments too weakly. A star marks what is adsorbed. Each fragment is alone in its cell on a clean face, where a film that grows is crowded and rough. Energies are electronic, with no zero-point energy unless they say so. Against 15 barriers of small molecules on Ru, Rh, Ir and NiAl, derived from measurements (three are those of functionals that match molecular beams, one of them RPBE), the mean absolute error was 0.41 eV (46% of the mean size) in rev-vdW-DF2, 0.50 (55%) in r²SCAN+rVV10, 0.35 (39%) in optB88-vdW and 0.16 (18%) in RPBE. On average rev-vdW-DF2 put the 7 from the gas 0.56 eV (77%) too low, the 5 splittings on the surface 0.29 eV (31%) too low and the 3 recombinations 0.28 eV (22%) too high. In rev-vdW-DF2, 29 differences between them of over 0.2 eV (0.87 on average) were 58% off, and 86% had the right sign. So rev-vdW-DF2 missed our pass mark (0.2 eV and 25%, with differences under 50% off and 85% right in sign). RPBE met it. Trends between faces are barely tested. No measured case had a halogen, a precursor or a large ligand, or was on Mo or a silicide. In all 26 whole reactions that were checked against tabulated enthalpies (of metal halides, carbonyls and RuO₄), all four methods put the way from the gaseous precursor to the film too far uphill, by a mean 1.6 to 1.9 eV a molecule (47% to 57% of the mean size). Their spread doesn't show this error, and how it's shared among the steps is unknown."], "members": [{"member": "Al₃Sc(111)", "rev-vdW-DF2": 0.17, "r²SCAN+rVV10": 0.15, "optB88-vdW": 0.2, "RPBE": 0.0}, {"member": "Al₃Ta(110)", "rev-vdW-DF2": 0.38, "r²SCAN+rVV10": 0.49, "optB88-vdW": 0.36, "RPBE": 0.35}, {"member": "Al₃Ti(110)", "rev-vdW-DF2": 0.3, "r²SCAN+rVV10": 0.26, "optB88-vdW": 0.29, "RPBE": 0.17}, {"member": "CoAl(110)", "note": "AlCpCl* has a ring that lies on the slab, and holds its Al by only one carbon, so it's well on the way to splitting.", "rev-vdW-DF2": 0.84, "r²SCAN+rVV10": 0.91, "optB88-vdW": 0.89, "RPBE": 1.18}, {"member": "D0₂₃-ZrAl₃(110)", "rev-vdW-DF2": 0.16, "r²SCAN+rVV10": 0.16, "optB88-vdW": 0.14, "RPBE": 0.07}, {"member": "IrAl(110)", "note": "AlCpCl* has a ring that lies on the slab, and holds its Al by only one carbon, so it's well on the way to splitting.", "rev-vdW-DF2": 1.18, "r²SCAN+rVV10": 1.43, "optB88-vdW": 0.95, "RPBE": 0.75}, {"member": "NiAl(100)", "note": "AlCpCl* has a ring that lies on the slab, and holds its Al by only one carbon, so it's well on the way to splitting. Al(Cp)* has a ring that lies on the slab, and holds its Al by only one carbon, so it's well on the way to splitting.", "rev-vdW-DF2": 0.41, "r²SCAN+rVV10": 0.42, "optB88-vdW": 0.44, "RPBE": 0.41}, {"member": "NiAl(110)", "rev-vdW-DF2": 0.13, "r²SCAN+rVV10": 0.08, "optB88-vdW": 0.16, "RPBE": 0.1}, {"member": "Ni₂Al₃(10-11)", "note": "The saddle's mode hardly changes the reacting Al–Cl distance, so it's mainly another motion, such as a turn, a slide or an approach to the slab. On a rigid slab the saddle has no imaginary mode, so its lowest one is left out of the rates.", "rev-vdW-DF2": 0.18, "r²SCAN+rVV10": 0.21, "optB88-vdW": 0.19, "RPBE": 0.0}, {"member": "RhAl(110)", "note": "AlCpCl* has a ring that lies on the slab, and holds its Al by only one carbon, so it's well on the way to splitting.", "rev-vdW-DF2": 0.66, "r²SCAN+rVV10": 0.82, "optB88-vdW": 0.47, "RPBE": 0.21}, {"member": "RuAl(100)", "note": "The minimum just after the top lies 0.23 eV below the products apart, so the way back from there is that much higher.", "rev-vdW-DF2": 0.33, "r²SCAN+rVV10": 0.55, "optB88-vdW": 0.32, "RPBE": 0.19}, {"member": "RuAl(110)", "note": "AlCpCl* has a ring that lies on the slab, and holds its Al by only one carbon, so it's well on the way to splitting. Al(Cp)* has a ring that lies on the slab, and holds its Al by only one carbon, so it's well on the way to splitting.", "rev-vdW-DF2": 0.42, "r²SCAN+rVV10": 0.46, "optB88-vdW": 0.44, "RPBE": 0.67}, {"member": "γ-TiAl(110)", "rev-vdW-DF2": 0.27, "r²SCAN+rVV10": 0.33, "optB88-vdW": 0.28, "RPBE": 0.26}, {"member": "η₂-CuAl(001)", "rev-vdW-DF2": 0.25, "r²SCAN+rVV10": 0.36, "optB88-vdW": 0.23, "RPBE": 0.2}, {"member": "θ-CuAl₂(001)", "r²SCAN+rVV10": 0.46, "optB88-vdW": 0.55, "RPBE": 0.92}, {"member": "θ-CuAl₂(101)", "rev-vdW-DF2": 0.05, "r²SCAN+rVV10": 0.0, "optB88-vdW": 0.07, "RPBE": 0.0}]}]}